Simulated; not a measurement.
{"material": "amorphous Ti₉₁Bi₉ oxide", "nominal_atomic_percent": {"Bi": 3.05, "O": 66.16, "Ti": 30.8}, "how_its_cells_were_made": "The learned potential PET-MAD-S 1.6 cooled 6 melts of about 100 atoms (starting temperature 2700 to 3300 K) at 60 to 72 K/ps, with its pressure corrected to DFT's, to 45% of their starting temperature, and then to 300 K in a few ps. VASP, in r²SCAN+rVV10 without spin, then relaxed each glass's atoms and volume at 0 K. Springs kept the hot anions from pairing. So fast a quench leaves more disorder than a real glass has, and the composition may really crystallise or unmix.", "cell": "Number 4 of 6. One cell's values scatter about the glass's.", "atoms_in_the_cell": {"Bi": 2, "O": 65, "Ti": 31}, "structure": {"method": "A learned potential's quench, last relaxed in r²SCAN+rVV10 by our DFT code.", "cubic_cell_side_angstrom": 10.36, "positions_angstrom": {"Bi": [[8.0, 7.15, 6.68], [3.8, 2.75, 7.36]], "O": [[3.75, 0.04, 3.93], [4.07, 9.51, 9.19], [0.49, 0.31, 8.44], [8.87, 7.57, 4.66], [5.35, 1.55, 5.51], [5.97, 0.52, 3.04], [3.7, 6.53, 6.56], [4.08, 6.89, 9.73], [8.05, 9.01, 9.16], [3.79, 2.21, 1.71], [4.57, 8.12, 4.34], [1.25, 5.84, 5.15], [6.64, 6.51, 5.09], [6.98, 2.4, 1.08], [9.48, 8.99, 6.78], [8.08, 0.09, 4.9], [1.81, 6.82, 0.23], [6.75, 9.99, 7.31], [5.96, 4.9, 7.16], [8.25, 4.97, 3.4], [8.18, 6.85, 1.39], [3.59, 4.68, 8.63], [10.33, 3.4, 5.36], [7.9, 3.8, 9.03], [9.73, 9.62, 3.07], [6.49, 2.24, 7.73], [1.26, 8.37, 5.0], [5.85, 6.27, 2.84], [0.22, 3.39, 8.38], [4.17, 4.98, 1.03], [0.53, 1.59, 0.76], [1.83, 8.57, 2.3], [2.09, 8.54, 7.68], [9.51, 6.07, 9.71], [1.07, 6.05, 7.71], [5.1, 2.73, 9.95], [1.67, 3.86, 0.32], [1.57, 0.9, 2.81], [4.11, 10.0, 1.31], [8.75, 1.43, 9.51], [4.28, 4.53, 4.86], [8.86, 1.32, 6.91], [2.71, 0.7, 6.65], [8.86, 5.08, 6.83], [5.76, 7.69, 7.69], [6.04, 0.47, 9.75], [3.03, 1.52, 9.11], [6.67, 4.77, 1.22], [1.61, 3.77, 3.03], [4.27, 7.7, 1.74], [8.71, 1.99, 3.24], [3.02, 6.09, 3.48], [3.03, 2.35, 4.53], [9.97, 8.63, 0.62], [0.38, 0.61, 5.14], [6.99, 8.66, 2.82], [5.9, 3.15, 3.12], [2.17, 3.83, 6.46], [6.42, 5.96, 9.53], [0.24, 6.36, 2.51], [7.65, 2.89, 5.54], [6.18, 8.26, 0.2], [1.89, 9.73, 0.04], [8.12, 0.01, 1.2], [9.13, 3.85, 0.95]], "Ti": [[4.3, 0.91, 10.33], [2.77, 5.22, 10.17], [4.8, 1.81, 3.84], [7.98, 5.24, 10.22], [1.52, 7.06, 3.54], [4.88, 6.29, 4.43], [6.02, 9.09, 8.83], [1.89, 2.55, 1.81], [5.3, 3.43, 1.31], [7.42, 3.86, 7.1], [0.81, 9.95, 1.68], [9.37, 2.0, 5.1], [4.94, 9.17, 2.93], [2.48, 4.4, 4.6], [4.83, 6.11, 8.04], [7.81, 0.05, 2.99], [7.68, 6.7, 3.4], [7.98, 8.68, 0.66], [3.2, 8.42, 0.37], [0.01, 6.88, 0.76], [9.9, 9.22, 4.93], [6.99, 2.07, 9.61], [6.97, 1.04, 6.26], [7.93, 3.47, 2.45], [5.49, 6.45, 0.86], [10.01, 2.75, 10.02], [1.96, 7.12, 6.57], [0.42, 4.48, 6.96], [9.17, 10.3, 8.11], [2.28, 0.73, 4.77], [2.24, 10.22, 8.32]]}}, "density": {"method": "The volume that VASP's r²SCAN+rVV10 gave after the learned potential's quench.", "known_error": "It was 4% from the measured density (root mean square) in 45 oxide glasses and dense films.", "g_per_cm3": 4.39}, "thermal_conductivity": {"method": "Calculated by the harmonic theory of Allen and Feldman, in r²SCAN+rVV10 without spin, by our plane-wave PAW DFT code. That relaxed the cell's atoms again at its volume, to 0.003 eV/Å, and found its force constants by perturbation theory, at 500 eV and Γ. They were interpolated to 4×4×4 wavevectors, with the long-ranged forces of the Born charges. A mode's diffusivity sums its couplings to the others by the heat flux, and we gave that sum's delta function a Gaussian's standard deviation of 1.3 meV, which is four spacings of the lower half of the modes. The modes have Bose–Einstein statistics, and the structure is frozen at every temperature. Anharmonicity, the long free paths of sound waves, any electrons' heat and a film's interfaces are left out.", "known_error": "It usually reads low, and it failed its check on films. For about 55 bulk oxide glasses at room temperature, it gave a median 0.8 of the measured value, and 0.65 to 1.1 for eight in ten. About a quarter of those were measured as diffusivities, which we multiplied by our own heat capacities. For 19 oxide and nitride films the median was 0.8 too, but that range was 0.5 to 1.6, and it predicted the changes between one laboratory's films no better than assuming none. In–Zn and In–Ga–Zn oxides read 0.45 to 0.75, and no oxide of Hf or Zr could be checked. Other temperatures are nearly unchecked, and the cold values can be much lower still, as Si₃N₄'s was at 100 K.", "at_300_k_w_per_m_k": 1.11, "along_x_y_and_z_at_300_k_w_per_m_k": [1.1, 1.17, 1.08], "by_temperature_w_per_m_k": {"100 K": 0.479, "150 K": 0.72, "200 K": 0.897, "250 K": 1.02, "300 K": 1.11, "400 K": 1.23, "500 K": 1.29, "600 K": 1.33}}, "dielectric_response": {"method": "Perturbation theory in r²SCAN+rVV10 by our DFT code, on a shifted 2×2×2 mesh, with the ions' part from the harmonic modes at Γ. One soft mode can dominate that part in a cell.", "known_error": "These weren't themselves checked against measurements. In 356 oxide cells both constants were a median 2% above those of a method in VASP, whose static constant erred by about 25% against measured oxides. That one was 1.6 to 1.8 times too high for five of nine films with much La or Zr, and only 0.4 to 0.6 of the four highest measured constants, those of Nb₂O₅, SrTa₂O₆, LaLuO₃ and a bismuth borate.", "electronic_dielectric_constant": 5.78, "static_dielectric_constant": 36.4, "mean_born_charges_e": {"Bi": 4.78, "O": -2.71, "Ti": 5.37}}, "run_times": ["r²SCAN+rVV10 relaxation, perturbation theory with a field and Allen–Feldman sums in our DFT code (98 atoms): 582 s on 16 vCPUs (AMD EPYC)."]}